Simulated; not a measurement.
{"formula": "LaScO3", "space_group": "Pnma", "property": "elastic stiffness", "method": {"name": "r²SCAN, from the stresses under strains of about 1% with the atoms relaxed, at 0 K", "program": "dft", "known_error": "In our tests of r²SCAN on semiconductors and insulators without moments, the bulk modulus was typically 6% from the measured one (167 crystals), and the shear modulus 4%, mostly too high (57)."}, "notes": ["The constants are the independent ones, in Voigt's notation, with x along a and y in the plane of a and b.", "The first three moduli are a polycrystal's, as Hill's means of Reuss's and Voigt's bounds, and they give the sound speeds and the Debye temperature. The hydrostatic bulk modulus is a single crystal's, in the limit of zero pressure. The minimum conductivity is Cahill's estimate of what vibrations alone would carry in the same solid fully disordered, at high temperature, and isn't the crystal's.", "An elastically stable crystal can still have unstable vibrations.", "The remaining notes are on the crystal's structure and ground state.", "The gap in r²SCAN is typically 20 to 30% too narrow, by our tests."], "values": {"bulk_modulus_GPa": 167, "shear_modulus_GPa": 86.3, "young_modulus_GPa": 221, "poisson_ratio": 0.28, "elastically_stable": true, "elastic_constants_GPa": {"C11": 259, "C12": 105, "C13": 122, "C22": 269, "C23": 116, "C33": 294, "C44": 89.9, "C55": 84.3, "C66": 99.8}, "density_g_per_cm3": 5.78, "hydrostatic_bulk_modulus_GPa": 167, "bulk_modulus_bounds_GPa": [167, 168], "shear_modulus_bounds_GPa": [85.9, 86.7], "universal_anisotropy_index": 0.05, "bulk_over_shear_modulus": 1.94, "young_moduli_along_x_y_z_GPa": [193, 208, 216], "linear_compressibilities_along_x_y_z_per_TPa": [2.23, 2.14, 1.63], "longitudinal_sound_speed_km_per_s": 6.99, "transverse_sound_speed_km_per_s": 3.86, "mean_sound_speed_km_per_s": 4.3, "debye_temperature_K": 541, "minimum_lattice_thermal_conductivity_W_per_m_K": 1.5}, "measured": ["Measured: density 5.786 g/cm³ (perovskite, from unit-cell volume)."], "structure": {"cell": {"a": 5.795, "b": 8.097, "c": 5.678}, "sites": [["La", "4c", 0.0439, 0.25, 0.4891], ["Sc", "4a", 0, 0, 0], ["O", "4c", 0.4678, 0.25, 0.5979], ["O", "8d", 0.2041, 0.5521, 0.7042]], "relaxed_in": "r²SCAN", "starting_structure": "a measured one from the Crystallography Open Database"}, "ground_state": {"method": "r²SCAN", "program": "dft", "energy_above_hull_meV_per_atom": 0, "magnetic_order": "none"}, "run_times": {"this_property": ["r²SCAN relaxation in a fixed cell for the elastic constants, 7 runs (20 atoms, 72 k-points): from 8 s (1 step) to 61 s (6 steps) on 16 vCPUs, summing to 3.2 min."]}}